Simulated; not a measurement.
{"what": "Modifying a surface, as before an etch: H replaced by F, on Si₀.₅Ge₀.₅(100)-(2×1), with one H on each dimer atom", "coverage": "2 exchanges in the cell, which is 1.6 per nm², or 1/4 for each (1×1) cell of the unreconstructed face", "series": "The coverage changes, through 1, 2, 4, 6 and 8 in the cell.", "method": "Plane-wave PAW DFT in our DFT code, with a smooth cutoff centred on 570 eV, a Γ-centred 3×3 mesh, a dipole correction, and Gaussian smearing of 0.02 eV, extrapolated to zero. Slabs and gases were relaxed in r²SCAN+rVV10. RPBE, rev-vdW-DF2 and HSE06 are single points on the r²SCAN+rVV10 structures and lattice, and of those only rev-vdW-DF2 has dispersion. The cell keeps the untreated lattice, so a modified layer can be strained. Energies have no zero-point, thermal or spin–orbit terms, and none is a barrier. Each slab's energy had a search for lower electronic states, spin-polarised ones included (a lighter one in HSE06). Each gas is the lowest of a few shapes, in each functional's own lowest spin, which needn't be the measured ground state.", "starting_surface": "Ge₂₈H₂₄Si₂₈, over 122.5 Å². The slab was cut from the bulk crystal, with 7 atomic layers and an H-capped back. The lowest 2 layers and their H are held. The alloy is one random arrangement, with each layer half Ge and every dimer Si–Ge, whereas Ge gathers at a real face.", "search": "Basin hopping with short anneals, on the learned potentials PET-MAD-XS and PET-MAD-S (1.6), which have no spin, tried 5,188 structures, with the added atoms on the surface, in its bonds and beneath it. The lowest structures with other added elements were also tried here, first on a learned potential. The surface's own atoms could move, but none was added or lost beyond the exchange, which fixes only the net composition. A structure didn't count if a molecule had come off (but for a hydride that hydrogen bonds hold), if two like added atoms had bonded, if one lay among the held atoms, or if it stood over 6 Å above the starting top. Nor did a plain overlayer beneath which Si and Ge had changed places, though in r²SCAN+rVV10 two such exchanges together lowered the bare face's mean reaction energies with H, F, Cl and Br by 1 to 14% (0.06 to 0.77 eV a cell). DFT calculated 8 of them and relaxed 3, with PET-MAD-S choosing the optimiser's steps. The lowest in this cell needn't be the real surface's form, nor one that it can reach.", "known_errors": "This kind's check against measurements passed for structures, and missed for energies and levels. In r²SCAN+rVV10, 25 bond lengths of adatoms on metals, Si and Ge were off by a mean 1.3% (0.03 Å), and the commonest site was right in all 30 layers, though for I on Ni(100) the lowest structure was a rebuilt one, and not the measured overlayer. It overbound H, O, Cl and I on metals by a mean 12% of the bond to the free atom (0.41 eV in 14 cases, against a mark of 8%), and by 28% in the four with a halogen. On those 14, rev-vdW-DF2 erred by 12% and RPBE by 5%. They take the lowest calculated coverage, which can be below the measured one. In r²SCAN+rVV10, eight changes of a work function, ionisation energy or electron affinity were off by a mean 38% (0.51 eV, against a mark of 25%), and 11 of 12 measured signs were right. The largest error was 87% (2.6 eV), for O on diamond, where the search found a rebuilt layer that the real surface needn't have. No binding energy was checked on a semiconductor. Against nine measured enthalpies of reactions among main-group gases, the bare electronic energies were off by a mean 2% (0.16 eV) in r²SCAN+rVV10, 8% in RPBE, 5% in rev-vdW-DF2 and 2% in HSE06. Against four of tungsten's fluorides, which also lack spin–orbit coupling, r²SCAN+rVV10 overbound by a mean 7% (0.9 eV). Removal energies haven't been checked against measurements, and aren't etch rates. They can jump by several eV between coverages, with how well the hole heals. Of about 1,600 whose remaining atoms another calculation also reached, a fifth were over 10% lower with the rest in its lowest known form. RPBE's removal energies can be far below the others'. In one test each on Si, TiN and HfO₂, relaxing the slabs in RPBE at its own volume raised them by 1, 5 and 19% (up to 0.65 eV), which closed under a fifth of that difference. A second search, twice as hard and from another seed, ended over 0.05 eV a cell above or below the first in 3 of 78 plain overlayers, and in 33 of 76 rebuilt layers. Those 33 differed by a median 3% of the mean reaction energy (0.04 eV), and four by over 10%. On the same structures and one k-point, VASP differed from our DFT code by a mean 0.7% in both 173 reaction energies (0.01 eV) and 100 removal energies (0.03 eV).", "lowest_structure_in_r²SCAN+rVV10": "The added atoms lie on the surface, and break none of its back bonds.", "reaction_energies_eV (negative is downhill)": [{"reaction": "H(surface) + HF(g) → F(surface) + H₂(g)", "mean_from_the_starting_surface": {"r²SCAN+rVV10": -1.04, "RPBE": -0.86, "rev-vdW-DF2": -1.0, "HSE06": -0.85}, "methods_on_its_sign": "they agree", "mean_from_1_to_2_in_the_cell": {"r²SCAN+rVV10": -1.03, "RPBE": -0.83, "rev-vdW-DF2": -0.98, "HSE06": -0.84}}, {"reaction": "H(surface) + 1/2 F₂(g) → F(surface) + 1/2 H₂(g)", "mean_from_the_starting_surface": {"r²SCAN+rVV10": -3.86, "RPBE": -3.56, "rev-vdW-DF2": -3.71, "HSE06": -3.76}, "methods_on_its_sign": "they agree"}], "taking_off_an_atom": {"about": "The energy to take one atom of the surface into the gas, alone or with ligands from within 5 Å. PET-MAD-S ranked up to 12 unlike atoms that have enough within that reach, mostly with only their own and the nearest others, and DFT relaxed what the easiest of those left behind. That had no further search, so each value is an upper bound on its reaction's energy in this cell. A lone atom was taken from a modified site. Bonds and moves are net changes, since a like atom can drop into the hole. Only these products were tried.", "from_this_surface": [{"leaves_as": "SiF(g)", "its_unpaired_electrons_in_r²SCAN+rVV10": 1, "energy_eV": {"r²SCAN+rVV10": 5.71, "RPBE": 4.53, "rev-vdW-DF2": 5.03, "HSE06": 5.52}, "methods_on_the_sign": "they agree", "bonds_cut": {"Ge–Si": 3}, "its_ligands": "It had 1 of its 1 ligand already.", "atoms_tried": 7, "largest_move_of_the_rest_Å": 1.23}], "from_the_starting_surface": [{"leaves_as": "SiH(g)", "its_unpaired_electrons_in_r²SCAN+rVV10": 1, "energy_eV": {"r²SCAN+rVV10": 6.18, "RPBE": 5.19, "rev-vdW-DF2": 5.57, "HSE06": 5.98}, "methods_on_the_sign": "they agree", "bonds_cut": {"Ge–Si": 2, "Si–Si": 1, "Si–H": 1, "Ge–H": 1}, "net_bonds_gained_by_the_rest": {"Si–H": 1}, "its_ligands": "It had 1 of its 1 ligand, but by the net change it left 1 of those behind, and took 1 from other atoms.", "atoms_tried": 10, "largest_move_of_the_rest_Å": 1.93}, {"leaves_as": "GeH(g)", "its_unpaired_electrons_in_r²SCAN+rVV10": 1, "energy_eV": {"r²SCAN+rVV10": 5.93, "RPBE": 4.78, "rev-vdW-DF2": 5.34, "HSE06": 5.79}, "methods_on_the_sign": "they agree", "bonds_cut": {"Ge–Ge": 2, "Ge–Si": 1}, "its_ligands": "It had 1 of its 1 ligand already.", "atoms_tried": 10, "largest_move_of_the_rest_Å": 1.14, "with_the_rest_in_its_lowest_known_form": {"about": "Another calculation reached a lower structure of the remaining atoms, from another starting surface on the same held atoms. Getting there from this one may take several hops, which weren't calculated.", "energy_eV": {"r²SCAN+rVV10": 5.74, "RPBE": 4.57, "rev-vdW-DF2": 5.11, "HSE06": 5.59}}}]}, "the_modified_layer": {"about": "All in r²SCAN+rVV10, as means over each group. For the surface's own atoms, two numbers are the values before and after the modification. Bonds are judged by distance. A back bond joins two of the starting surface's atoms, other than H and terminal groups, and counts as broken once it's 25% longer or another atom has gone into it. ICOHP (more negative for a stronger covalent bond, and not a bond energy) and the bond order ICOBI come from our DFT code's own, still provisional projection, and compare only between bonds of the same elements. Bader's charges are left out where their basins are in doubt. Löwdin's depend on the projection, and show only trends.", "added_atoms": [{"atoms": "2 F, bonded to 1 Si", "height_over_those_Å": 1.5, "Bader_charge_e": -0.88, "Löwdin_charge_e": -0.47, "F–Si": {"length_Å": 1.61, "ICOHP_eV": -8.04, "ICOBI": 0.66}}], "lowest_and_highest_added_atom_over_the_starting_top_Å": [-0.02, 0.01], "mean_distance_to_the_nearest_like_added_atom_Å": {"F": 7.75}, "the_surface's_atoms": [{"atoms": "2 Si, bonded to 1 F of the added atoms", "rise_Å": -0.03, "Bader_charge_e": [0.91, 1.07], "change_of_Löwdin_charge_e": 0.54, "back_bonds_an_atom": {"before": 3.0, "kept": 3.0}, "kept_back_bonds": {"to": "Ge, Si", "length_Å": [2.4, 2.4], "ICOHP_eV": [-5.32, -5.46], "ICOBI": [0.923, 0.883]}}], "broken_back_bonds_in_the_cell": 0}, "levels_eV": {"about": "The edges are the highest filled and lowest empty levels on the mesh, from the vacuum over the top face. The whole slab's are often states of its untreated back, so the upper half's take only levels with a third or more of their weight above about the starting slab's middle, and can jump by 1 eV or more as a level crosses that share. They are a thin slab's, which may be surface states, and aren't the bulk's ionisation energy or electron affinity.", "edges": {"r²SCAN+rVV10": {"before": {"whole_slab": [-5.04, -3.58], "upper_half": [-5.04, -3.58]}, "after": {"whole_slab": [-5.37, -3.97], "upper_half": [-5.37, -3.97]}}, "HSE06": {"before": {"whole_slab": [-5.24, -3.4], "upper_half": [-5.24, -3.4]}, "after": {"whole_slab": [-5.6, -3.81], "upper_half": [-5.6, -3.81]}}}, "rise_of_the_vacuum_level_over_the_held_atoms'_potential": {"r²SCAN+rVV10": 0.35, "RPBE": 0.32, "rev-vdW-DF2": 0.33, "HSE06": 0.38}}, "other_structures": {"others_that_r²SCAN+rVV10_relaxed_to_within_0.01_to_0.2_eV_a_cell": 1, "some_with_other_sites_or_bonds (which needn't be the next lowest)": [{"r²SCAN+rVV10_energy_above_this_one_eV_a_cell": 0.74, "added_atoms": "2 F bonded to 1 Si. Broken bonds of the surface's own: 1."}]}, "structure": {"about": "Relaxed in r²SCAN+rVV10, in Cartesian Å, and without its 53 deepest atoms.", "cell": [[11.067, 0.0, 0.0], [0.0, 11.067, 0.0], [0.0, 0.0, 30.0]], "added": ["F 10.88 5.64 12.61", "F 5.36 0.02 12.58"], "others": ["H 8.19 2.99 12.60", "H 2.83 2.52 12.59", "H 2.67 8.54 12.57", "H 8.38 8.15 12.56", "H 5.71 5.50 12.51", "H 0.16 11.01 12.47", "Ge 7.77 3.34 11.16", "Ge 3.24 2.19 11.14", "Ge 2.26 8.89 11.13", "Ge 8.78 7.80 11.12", "Si 6.06 5.09 11.11", "Si 10.51 6.07 11.10", "Si 4.98 0.47 11.08", "Si 0.50 10.60 11.07", "Ge 4.22 4.08 9.95", "Ge 6.84 1.44 9.93", "Ge 1.30 6.99 9.93", "Si 9.78 9.62 9.91", "Ge 9.63 4.23 9.85", "Si 6.98 6.85 9.84", "Si 4.08 9.77 9.83", "Si 1.45 1.30 9.82", "Si 5.53 8.30 8.64", "Ge 8.34 11.07 8.63", "Ge 2.73 5.50 8.61"]}, "beyond_DFT": {"method": "The RPA is exact exchange and the random-phase approximation's correlation on PBEsol's orbitals, in our DFT code, as single points without spin on the r²SCAN+rVV10 structures, and rSE adds renormalised single excitations. The slabs have one shifted k-point, or 2×2 where that needed a large correction, and 10 Å or more of vacuum, and the response a cutoff of 200 eV, with our DFT code's own corrections for the mesh and that cutoff. A 2×2 mesh moved three such energies by at most 2%, and six with large corrections by 1 to 22% (about 0.02 eV at most). 400 eV moved three on Si(100) by about 1%. These values haven't been checked against measurements.", "k_mesh": "1×1", "reaction": "H(surface) + HF(g) → F(surface) + H₂(g)", "mean_from_the_starting_surface_eV": {"RPA": -0.97, "RPA+rSE": -1.16}}, "run_times": ["r²SCAN+rVV10 relaxation of the starting surface in our DFT code, with other functionals' single points (80 atoms): 508 s on 16 vCPUs (AMD EPYC).", "r²SCAN+rVV10 relaxations of a gas in our DFT code, with other functionals' single points, 6 runs (2 atoms): 29 to 1,851 s each on 8 vCPUs (AMD EPYC).", "relaxations with the treatment undone, on the learned potential PET-MAD-S (1.6): 68 s on 16 vCPUs (AMD EPYC 9755).", "r²SCAN+rVV10 relaxations of the surfaces that products leave behind, in our DFT code, with other functionals' single points, 3 runs (78 atoms): 1,415 to 5,459 s each on 16 vCPUs (AMD EPYC).", "HSE06 single points in our DFT code, from r²SCAN+rVV10's states, 2 runs (80 atoms): 71 to 94 s each on one H200.", "HSE06 single points in our DFT code, from r²SCAN+rVV10's states (78 atoms): 52 s on one H100.", "basin hopping on the learned potentials PET-MAD-XS and PET-MAD-S (1.6), 2 runs (80 atoms): 550 to 761 s each on 16 vCPUs (AMD EPYC).", "r²SCAN+rVV10 relaxations of a coverage's candidates in our DFT code, with other functionals' single points (80 atoms): 1,001 s on 16 vCPUs (AMD EPYC).", "relaxations with a learned potential, and not DFT (80 atoms): 1 s on one shared H100.", "a look for atoms to remove, on the learned potential PET-MAD-S (1.6): 40 s on 16 vCPUs (Intel Xeon).", "the RPA on PBEsol's orbitals, in our DFT code, 3 runs (2 to 80 atoms): 10 to 56 s each on one H200.", "the RPA on PBEsol's orbitals, in our DFT code (2 atoms): 11 s on one H100."]}